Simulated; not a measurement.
{"formula": "NbCo5", "space_group": "Cmmm", "property": "plasma frequency and Fermi velocity", "method": {"name": "r²SCAN", "program": "The DFT code and BoltzTraP2 26.3.1", "known_error": "In our tests on 28 metals, its plasma frequencies missed the measured ones by 13% in the median and were mostly too high, most of all in the magnets Fe and FeSn, at 1.7 and 2.6 times the measured."}, "notes": ["BoltzTraP2 interpolated the bands from 1156 irreducible k-points. The sums over the Fermi surface are at 300 K, without spin–orbit coupling. The plasma frequency is Drude's, unscreened. All electrons are taken to have one mean free path λ, which isn't calculated. Correlations that make electrons heavier are left out.", "These are the figures of the magnetic order that is given, and can change much with that order.", "The remaining notes are on the crystal's structure and ground state.", "r²SCAN puts the magnetic metals Cr, Fe and Co too low in energy beside many of their compounds, so one that has been made can seem unstable, most of all where that element is among its competing phases.", "r²SCAN can give a metal moments that are too large, or that the real one lacks, and can choose the wrong order."], "structure": {"cell": {"a": 3.564, "b": 11.013, "c": 3.577}, "sites": [["Nb", "2a", 0, 0, 0], ["Co", "2c", 0.5, 0, 0.5], ["Co", "4i", 0, 0.3244, 0], ["Co", "4j", 0, 0.1749, 0.5]], "relaxed_in": "r²SCAN", "starting_structure": "a calculated one from the Alexandria database"}, "values": {"plasma_frequency_eV": 3.84, "rms_fermi_velocity_1e5_m_per_s": 3.37, "resistivity_times_mean_free_path_1e-16_ohm_m2": 13.1, "lowest_plasma_frequency_eV": 2.82, "highest_plasma_frequency_eV": 4.46, "resistivity_times_mean_free_path_along_best_axis_1e-16_ohm_m2": 10.1, "resistivity_times_mean_free_path_along_worst_axis_1e-16_ohm_m2": 24.8, "spin_polarisation_of_current_percent": -4}, "ground_state": {"method": "r²SCAN", "program": "dft", "energy_above_hull_meV_per_atom": 77, "magnetic_order": "ferromagnetic"}, "notes_on_the_results": {"notes": ["The plasma frequency is 4.46 eV along c, 4.03 along a and 2.82 along b, with a root mean square of 3.84.", "The resistivity times λ is 10.1 × 10⁻¹⁶ Ω m² along c, 11.1 along a and 24.8 along b, with a harmonic mean of 13.1.", "The mean plasma frequency is 2.66 eV for the majority spin and 2.77 eV for the minority spin, which add in squares. In these sums the two spins have 0.10 and 0.48 states per eV and atom, with root-mean-square velocities of 5.55 and 2.67 × 10⁵ m/s. With one relaxation time, the current's spin polarisation is 4%, in favour of the minority spin."]}, "run_times": {"this_property": ["r²SCAN single point with band energies, 6 runs (6 atoms, 1,344 k-points, spin-polarised): from 19 s (bands at 170 k-points) to 41 s (bands at 578 k-points) on 16 vCPUs (Intel Xeon), summing to 2.7 min.", "BoltzTraP2, band interpolation and Boltzmann transport, 3 runs (6 atoms, 15 bands): from 10 s (170 irreducible k-points) to 17 s (1,156 irreducible k-points) on 4 vCPUs (AMD EPYC), summing to 37 s.", "Together these used 45 vCPU-minutes."]}}